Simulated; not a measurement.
{"formula": "Ba2V2Te2O11", "space_group": "P2_1/m", "property": "the band gap in LAK, TASK, mTASK or HLE17, semilocal stand-ins for a hybrid", "method": {"name": "a meta-GGA made for gaps, starting from the crystal as relaxed in r²SCAN", "program": "VASP 6.6.1", "settings": {"functional": "mTASK"}, "run_in": "mTASK", "in_general": "Each meta-GGA is self-consistent on the ground state's structure and magnetic order, without spin–orbit coupling. Against measured gaps, our mean signed errors for s–p semiconductors and for insulators over 4.5 eV were: TASK +0.1 and −0.5 eV, mTASK +0.4 and +0.5, LAK −0.2 and −2.4, HLE17 −0.3 and −1.7, and r²SCAN −0.6 and −2.5. All were low for oxides with empty d shells, and TASK averaged −0.7 in oxides and fluorides. VASP gives the levels, and our own scripts find the band edges. Any check in GPAW calls Libxc through a wrapper of our own for LAK and HLE17, and makes some of its PAW files afresh."}, "structure": {"cell": {"a": 7.525, "b": 7.684, "c": 9.629, "beta": 93.81}, "sites": [["Ba", "2e", 0.1313, 0.25, 0.3556], ["Ba", "2e", 0.8662, 0.25, 0.9275], ["V", "2e", 0.3887, 0.25, 0.0754], ["V", "2e", 0.6854, 0.25, 0.5131], ["Te", "4f", 0.289, 0.0359, 0.7382], ["O", "2e", 0.1959, 0.25, 0.6464], ["O", "2e", 0.3385, 0.25, 0.8896], ["O", "2e", 0.4846, 0.25, 0.4346], ["O", "2e", 0.6145, 0.25, 0.1175], ["O", "2e", 0.6787, 0.25, 0.6832], ["O", "4f", 0.082, 0.5195, 0.8195], ["O", "4f", 0.1949, 0.5676, 0.5507], ["O", "4f", 0.2957, 0.0751, 0.1422]], "relaxed_in": "r²SCAN", "starting_structure": "a measured one from the Crystallography Open Database"}, "values": {"band_gap_in_mTASK_in_eV": 4.11, "excess_of_the_least_direct_gap_over_the_band_gap_in_mTASK_in_eV": 0.01}, "notes_on_the_results": {"notes": ["Band gap in mTASK, by VASP, on the structure that r²SCAN gave: 4.11 eV, indirect, from the zone-boundary point k = (0.5, 0, 0) to the zone-boundary point k = (0.5, 0, −0.5). The least direct gap is 4.12 eV, at the zone-boundary point k = (0.5, 0, 0). Here k is in the reciprocal axes of the conventional cell.", "Band gap in r²SCAN itself, by our DFT code in the ground state: 3.55 eV, indirect, from the zone-boundary point k = (0.5, 0, 0) to the zone-boundary point k = (0.5, 0, −0.5)."]}, "run_times": {"this_calculation": ["VASP, mTASK ground state and band-edge search (34 atoms, 3×3×3 k-mesh): 34 min on 16 vCPUs (AMD EPYC)."]}}